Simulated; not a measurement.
{"formula": "AgInSiS4", "space_group": "I-4", "property": "lattice thermal conductivity", "of": {"temperature_K": 600}, "method": {"name": "the phonons' Boltzmann equation with three-phonon, four-phonon and isotope scattering, and wave-like tunnelling between branches, on forces from r²SCAN", "program": "The DFT code, phono3py 4.13 and FourPhonon 1.3, with our own scripts for the force constants", "known_error": "In our test of r²SCAN near 300 K on 7 crystals with such strongly damped phonons, it was typically a factor of 1.4 from the measured value, and mostly too low."}, "notes": ["The crystal is taken as perfectly ordered, and any mixing of its elements on one kind of site, as in a solid solution, would usually lower the conductivity, and greatly if their masses differ widely.", "The conductivity is a mean over directions, for the perfect lattice as it is at 0 K, whether or not that survives to this temperature.", "The force constants were fitted to the forces in 206 randomly displaced supercells, with Born charges found by perturbation theory with r²SCAN.", "The strongest bonds set the cubic forces' share, which says little of a loosely held atom.", "The carriers' medians are weighted by the heat that each mode carries, and that of the free path needn't be the product of the other two. These medians follow whichever modes still carry the heat, so more scattering can raise them.", "Branches are counted from the lowest at each wavevector.", "The phonons' mesh has 1,694 wavevectors, and a listed mode's share of the heat is that of all its equivalent wavevectors together. The modes nearest Γ also stand for the longer waves that the mesh misses, so their shares, and those of the lowest frequencies, depend on the mesh. The four-phonon rates are sampled at random, so the lifetime and share of a mode that is scattered mostly that way can be far off.", "Tunnelling between branches is in the conductivity, and is left out of the shares of the heat and of the medians.", "Wavevectors q are in the reciprocal axes of the conventional cell.", "The remaining notes are on the crystal's structure and ground state.", "r²SCAN puts Cu's and Ag's filled d levels too high, so such a compound's gap is typically 0.6 to 1.1 eV too narrow, and can close."], "caution": "Some of these results are doubtful; see the notes after them.", "structure": {"cell": {"a": 5.912, "c": 9.697}, "sites": [["Ag", "2a", 0, 0, 0], ["In", "2b", 0, 0, 0.5], ["Si", "2c", 0, 0.5, 0.25], ["S", "8g", 0.2177, 0.2729, 0.3575]], "relaxed_in": "r²SCAN", "starting_structure": "a calculated one, made by putting other elements into a structure from the Materials Project or the Crystallography Open Database and relaxing it with the learned potential PET-OMat"}, "values": {"conductivity_W_per_m_K": 0.85, "conductivity_by_axis_W_per_m_K": {"a": 0.86, "b": 0.86, "c": 0.84}, "isotopically_pure_conductivity_W_per_m_K": 0.86, "conductivity_in_100_nm_grains_W_per_m_K": 0.65, "frequency_below_which_heat_is_carried_in_100_nm_grains_cm-1": {"50%": 30, "90%": 83}, "percent_of_heat_by_the_lowest_three_branches_in_100_nm_grains": 81, "lattice_thermal_diffusivity_mm2_per_s": 0.52, "isochoric_heat_capacity_MJ_per_m3_K": 1.65, "heat_carriers": {"median_free_path_nm": 26, "median_speed_km_per_s": 1.8, "median_lifetime_ps": 11, "percent_of_heat_capacity_that_carries_half_the_heat": 0.35}, "frequency_below_which_heat_is_carried_cm-1": {"50%": 25, "90%": 75}, "percent_of_heat_by_frequency_cm-1": {"0 to 10": 5, "10 to 20": 36, "20 to 30": 22, "30 to 40": 16, "40 to 50": 7, "50 to 60": 1, "60 to 70": 2, "70 to 80": 4, "80 to 90": 3, "90 to 100": 1, "over 100": 4}, "percent_of_heat_by_branch": {"1": 37, "2": 27, "3": 22, "4": 1, "5": 2, "6": 7, "7 to 21": 4}, "modes_that_carry_the_most_heat": [{"branch": 3, "at": "q = (1/11, 0, 0)", "equivalent_wavevectors": 4, "frequency_cm-1": 19, "speed_km_per_s": 3.6, "lifetime_ps": 29, "percent_of_heat": 5.9}, {"branch": 1, "at": "q = (1/11, 0, 0)", "equivalent_wavevectors": 4, "frequency_cm-1": 8, "speed_km_per_s": 1.8, "lifetime_ps": 96, "percent_of_heat": 4.6}, {"branch": 2, "at": "q = (1/11, 0, 1/7)", "equivalent_wavevectors": 8, "frequency_cm-1": 17, "speed_km_per_s": 2.2, "lifetime_ps": 33, "percent_of_heat": 4.3}, {"branch": 3, "at": "q = (0, 0, 1/7)", "equivalent_wavevectors": 2, "frequency_cm-1": 19, "speed_km_per_s": 3.7, "lifetime_ps": 42, "percent_of_heat": 4.2}, {"branch": 1, "at": "q = (1/11, 0, 1/7)", "equivalent_wavevectors": 8, "frequency_cm-1": 11, "speed_km_per_s": 1.5, "lifetime_ps": 66, "percent_of_heat": 3.8}, {"branch": 2, "at": "q = (1/11, 0, 0)", "equivalent_wavevectors": 4, "frequency_cm-1": 12, "speed_km_per_s": 2.2, "lifetime_ps": 45, "percent_of_heat": 3.4}, {"branch": 1, "at": "q = (1/11, 1/11, 1/7)", "equivalent_wavevectors": 8, "frequency_cm-1": 14, "speed_km_per_s": 1.7, "lifetime_ps": 49, "percent_of_heat": 3.2}, {"branch": 3, "at": "q = (1/11, 0, 1/7)", "equivalent_wavevectors": 8, "frequency_cm-1": 28, "speed_km_per_s": 3.6, "lifetime_ps": 9.2, "percent_of_heat": 3.2}], "heat_capacity_weighted_anharmonic_linewidth_percent_of_frequency": 6.7, "cubic_forces_at_classical_thermal_displacements_percent_of_harmonic": 26, "four_phonon_percent_of_heat_carrying_phonons_scattering": 36, "tunnelling_percent_of_conductivity": 17}, "ground_state": {"method": "r²SCAN", "program": "dft", "energy_above_hull_meV_per_atom": 2, "magnetic_order": "none"}, "notes_on_the_results": {"notes": ["The conductivity would be 53% higher without four-phonon scattering, and unchanged in the relaxation-time approximation.", "Our own correction for the longest sound waves, which phono3py's mesh samples poorly, gives 14% of the conductivity.", "The grains' walls are taken to scatter every phonon. The conductivity in grains includes 0.14 W/(m K) of tunnelling, which was calculated again with the walls' scattering added to the modes' widths.", "Tunnelling isn't calculated again for the mean values without four-phonon scattering and with one isotope of each element, but is held at 0.14 W/(m K).", "By the fitted force constants, the lowest optical mode at Γ is 54 cm⁻¹, moving the atoms mostly perpendicular to c, with 48% of its kinetic energy on Ag, 38% on S and 12% on In; and the lowest mode of the waves that double the cell, at q = (1/2, 0, 1/2), is 36 cm⁻¹, with 45% of its kinetic energy on Ag, 27% on In and 23% on S. Under 40 cm⁻¹ the fit can be off by tens of cm⁻¹, and can hide a weak instability. A mode can be low because its atoms are heavy, so these shares needn't show which atom is held most loosely.", "At 600 K its phonons are strongly damped. Heat then also shifts their frequencies, which is left out, and can change the value by a third or more.", "A separate calculation of its harmonic spectrum, by frozen waves, found no imaginary mode at its own wavevectors."]}, "run_times": {"this_property": ["Drawing of randomly displaced supercells: 1 s on 4 vCPUs (AMD EPYC).", "r²SCAN single point, 182 runs: from 9 s (21 atoms, 12 k-points) to 38 s (35 atoms, 9 k-points) on 4 vCPUs (AMD EPYC), summing to 61 min.", "r²SCAN single point, 28 runs: from 7 s (21 atoms, 32 k-points) to 12 s (35 atoms, 12 k-points) on 16 vCPUs (AMD EPYC), summing to 4.5 min.", "r²SCAN DFPT permittivity and Born charges with their ground state (7 atoms, 5×5×5 k-mesh, further k-points of its own for the field's response): 12 s on 16 vCPUs (AMD EPYC).", "phono3py and FourPhonon, phonon Boltzmann transport with three-phonon scattering and randomly sampled four-phonon processes, after a fit of force constants to given forces (7 atoms, 1,694 three-phonon q-points): 3.1 min on 16 vCPUs (Intel Xeon).", "Together these used 6.1 vCPU-hours."]}}